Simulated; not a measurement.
{"formula": "C26H20Eu2N4O18", "space_group": "P-1", "property": "refractive index and optical absorption", "method": {"name": "r²SCAN+rVV10 by independent particles, moved to HSE06's gap, without excitons, local fields, phonons or spin–orbit coupling", "program": "dft", "known_error": "We have no test on magnets, and in our tests on 54 other crystals with direct gaps over 1.2 eV, it missed the refractive index measured below the gap by 3% on average."}, "notes": ["Spin–orbit coupling, which is left out, splits a partly filled f shell, and may change the gap and this spectrum markedly.", "The onsets share the error of HSE06's gap. We have no test on trivalent europium, whose empty 4f level may set the gap, and in our tests on three chalcogenides of divalent europium, whose gaps start from 4f levels, HSE06 was 1 to 1.5 eV narrower than the measured gap.", "Coordinates of k are in the reciprocal axes of the conventional cell.", "The remaining notes are on the crystal's structure and ground state.", "r²SCAN puts Eu's filled 4f levels too high, which narrows the gap of a compound of divalent Eu or closes it, and its volume can be 5% too small. It also binds trivalent Eu too weakly, by about 0.6 eV for each Eu atom beyond its usual error, in our test against measurement.", "Beside the open 4f shell of trivalent Ce, Eu or Yb, the gap in r²SCAN+rVV10 usually opens at the 4f levels, and was 4 to 8 times too narrow in our tests on five oxides.", "r²SCAN+rVV10 can choose the wrong magnetic order, or give one to a crystal that really has none."], "caution": "The crystal's structure or ground state is in some doubt; see the notes after the results.", "structure": {"cell": {"a": 8.325, "b": 9.756, "c": 9.791, "alpha": 101.89, "beta": 108.85, "gamma": 101.69}, "sites": [["N", "2i", 0.1364, 0.3371, 0.0041], ["N", "2i", 0.2658, 0.0579, 0.3401], ["H", "2i", 0.058, 0.1265, 0.0139], ["H", "2i", 0.1422, 0.0218, 0.486], ["H", "2i", 0.2086, 0.5426, 0.9797], ["H", "2i", 0.2143, 0.646, 0.2186], ["H", "2i", 0.2643, 0.6065, 0.6912], ["H", "2i", 0.285, 0.7724, 0.7757], ["H", "2i", 0.3501, 0.8178, 0.0963], ["H", "2i", 0.377, 0.4665, 0.8196], ["H", "2i", 0.3793, 0.2056, 0.7539], ["H", "2i", 0.3832, 0.084, 0.1881], ["Eu", "2i", 0.092, 0.3494, 0.3286], ["C", "2i", 0.0738, 0.7215, 0.4275], ["C", "2i", 0.1346, 0.1952, 0.9695], ["C", "2i", 0.1687, 0.8199, 0.3607], ["C", "2i", 0.1876, 0.9686, 0.4037], ["C", "2i", 0.211, 0.9857, 0.8389], ["C", "2i", 0.2224, 0.1458, 0.8805], ["C", "2i", 0.2224, 0.4338, 0.9517], ["C", "2i", 0.2305, 0.7625, 0.2519], ["C", "2i", 0.3052, 0.8562, 0.1853], ["C", "2i", 0.3117, 0.3884, 0.8627], ["C", "2i", 0.3134, 0.2437, 0.8265], ["C", "2i", 0.3225, 0.0035, 0.2311], ["C", "2i", 0.4881, 0.5086, 0.5763], ["O", "2i", 0.0049, 0.7782, 0.5127], ["O", "2i", 0.0481, 0.3803, 0.0855], ["O", "2i", 0.0731, 0.8983, 0.835], ["O", "2i", 0.0671, 0.5886, 0.3928], ["O", "2i", 0.2237, 0.6677, 0.7576], ["O", "2i", 0.2887, 0.1986, 0.3832], ["O", "2i", 0.3309, 0.485, 0.5701], ["O", "2i", 0.3362, 0.9522, 0.8109], ["O", "2i", 0.3755, 0.4558, 0.307]], "relaxed_in": "r²SCAN+rVV10", "starting_structure": "a measured one from the Crystallography Open Database"}, "values": {"refractive_index_at_long_wavelengths": 1.75, "electronic_permittivity": 3.05, "refractive_index_at_589_nm": 1.8, "refractive_index_at_589_nm_by_polarisation": {"at 54° from a": 1.59, "at 31° from b": 1.87, "at 42° from a": 1.93}, "birefringence_at_long_wavelengths": 0.311, "birefringence_at_589_nm": 0.335, "abbe_number": 11, "onset_of_direct_absorption_at_1_per_μm_eV": 2.81, "onset_above_band_gap_eV": 0.01, "onset_of_direct_absorption_at_10_per_μm_eV": 5.65, "direct_absorption_at_589_nm_per_μm": 0, "efficiency_of_an_ideal_solar_cell_0.5_μm_thick_by_direct_absorption_percent": 6.8}, "ground_state": {"method": "r²SCAN+rVV10", "program": "dft", "energy_above_hull_meV_per_atom": 280, "magnetic_order": "ferromagnetic", "kind_of_order_is_decided_in_this_method": false}, "notes_on_the_results": {"notes": ["Every transition is moved up by 2.15 eV, which makes the least direct gap 2.81 eV, as in HSE06. That is also its band gap.", "The transition across r²SCAN+rVV10's least direct gap, at a point near k = (0.07, 0.02, −0.17), is forbidden or nearly so: its Kane energy 2|p|²/m is under 0.01 eV. No transition at that point up to 3.0 eV higher has a mean Kane energy of 1 eV.", "The polarisations' onsets lie close together: their spread, from where one reaches 1 per μm to where all do, is 0.04 eV.", "Up to 10 eV, the mean ε₂, smoothed by 0.1 eV, has peaks of 0.80 at 3.0 eV, 3.7 at 6.2 eV, 3.8 at 7.1 eV and 1.3 at 8.9 eV.", "Sunlight (AM1.5G) offers 3.1 mA/cm² above the band gap of 2.81 eV, of which a film 500 nm thick on a mirror, with no reflection at its front, absorbs 3.0. With only the radiative loss of a perfect absorber with that gap, a film's efficiency would be 6.8%. That is as uncertain as the absorption near the edge.", "The shift exceeds the gap that it corrects, so the strength of the absorption near the edge is uncertain. Where that absorption is strong, the index is uncertain too, even at long wavelengths. In a magnet one shift for all transitions is crude, and those within an ion's own shell, which colour many such crystals, are missing. Local fields, which are strong in a molecule or a molecular ion, would lower the index most along its bonds, and can halve the birefringence, though they hardly changed a carbonate's. r²SCAN+rVV10 misplaces the f levels of Eu, so the transitions from or to them are unreliable.", "The remaining notes are on the crystal's structure and ground state.", "Its Eu has a moment of about 6 μB, which marks it as trivalent, or nearly so. The real trivalent ion has no moment in its ground state, since its orbital moment, which is left out here, cancels its spin. r²SCAN+rVV10 also puts its one empty majority-spin 4f level at or just above the Fermi level, which closes any real gap or makes it far too narrow.", "The magnetic order is undecided, since the lowest states are too close to rank with confidence."]}, "run_times": {"this_property": ["HSE06 single point with band energies (70 atoms, 12 k-points, bands at 8 k-points, spin-polarised): 1.7 min on 32 vCPUs (AMD EPYC).", "r²SCAN+rVV10 single point with independent-particle optics (70 atoms, 72 k-points, 343 bands, k·p interpolation between the k-points, spin-polarised): 4.8 min on 16 vCPUs (AMD EPYC).", "r²SCAN+rVV10 single point with independent-particle optics (70 atoms, 72 k-points, 1 k-point for the optics, 108 empty bands, spin-polarised): 7.8 min on 16 vCPUs (AMD EPYC).", "Together these used 4.3 vCPU-hours."]}}